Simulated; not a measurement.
{"formula": "RhCu2Au", "space_group": "P4/mmm", "property": "plasma frequency and Fermi velocity", "method": {"name": "r²SCAN", "program": "The DFT code and BoltzTraP2 26.3.1", "known_error": "In our tests on 28 metals, its plasma frequencies missed the measured ones by 13% in the median and were mostly too high, most of all in the magnets Fe and FeSn, at 1.7 and 2.6 times the measured."}, "notes": ["BoltzTraP2 interpolated the bands from 459 irreducible k-points. The sums over the Fermi surface are at 300 K, without spin–orbit coupling. The plasma frequency is Drude's, unscreened. All electrons are taken to have one mean free path λ, which isn't calculated. Correlations that make electrons heavier are left out.", "These are the figures of the magnetic order that is given, and can change much with that order.", "The remaining notes are on the crystal's structure and ground state.", "The magnetic orders were compared without spin–orbit coupling, which is strong on Rh, and can change which is lowest."], "caution": "The crystal's structure or ground state is in some doubt; see the notes after the results.", "structure": {"cell": {"a": 3.036, "c": 5.89}, "sites": [["Rh", "1a", 0, 0, 0], ["Cu", "2h", 0.5, 0.5, 0.2356], ["Au", "1b", 0, 0, 0.5]], "relaxed_in": "r²SCAN", "starting_structure": "a calculated one from the Alexandria database"}, "values": {"plasma_frequency_eV": 4.21, "rms_fermi_velocity_1e5_m_per_s": 3.3, "resistivity_times_mean_free_path_1e-16_ohm_m2": 11.3, "lowest_plasma_frequency_eV": 4.18, "highest_plasma_frequency_eV": 4.26, "resistivity_times_mean_free_path_along_best_axis_1e-16_ohm_m2": 10.6, "resistivity_times_mean_free_path_along_worst_axis_1e-16_ohm_m2": 12.9}, "ground_state": {"method": "r²SCAN", "program": "dft", "energy_above_hull_meV_per_atom": 70, "magnetic_order": "antiferromagnetic", "kind_of_order_is_decided_in_this_method": false}, "notes_on_the_results": {"notes": ["The plasma frequency is 4.18 eV in the ab plane and 4.26 along c, with a root mean square of 4.21. On their own k-mesh, these sums have 0.84 states per eV and atom at the Fermi level.", "The resistivity times λ is 10.6 × 10⁻¹⁶ Ω m² in the ab plane and 12.9 along c, with a harmonic mean of 11.3.", "The remaining notes are on the crystal's structure and ground state.", "The magnetic order is undecided, since the lowest states are too close to rank with confidence. DFT often gives a metal weak moments that the real one lacks, so this one's may not be real."]}, "run_times": {"this_property": ["r²SCAN single point with band energies, 5 runs (8 atoms, 1,936 k-points, spin-polarised): from 19 s (bands at 320 k-points) to 44 s (bands at 459 k-points) on 16 vCPUs, summing to 2.7 min.", "BoltzTraP2, band interpolation and Boltzmann transport, 3 runs (8 atoms): from 12 s (22 bands, 459 irreducible k-points) to 14 s (20 bands, 84 irreducible k-points) on 4 vCPUs (Intel Xeon), summing to 39 s.", "Together these used 46 vCPU-minutes."]}}